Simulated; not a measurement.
{"formula": "Li6VCl8", "space_group": "Fm-3m", "property": "dielectric response", "method": {"name": "r²SCAN+U (U = 1 eV on V) finite displacements for the vibrations and the Born charges, by forces and Berry phases, and HSE06 perturbation theory for the electronic permittivity, at 0 K, in its magnetic order and averaged over that order's domains", "program": "dft", "known_error": "In our tests of this method on magnetic insulators in which HSE06 gave a value, most of them with a U, the electronic permittivity was typically 5% from the measured one (12 crystals, whose mean errors reached 10%), and the static one typically 7% (15, many measured at room temperature, whose mean errors reached 21%)."}, "notes": ["The indices and the reflectance, at normal incidence, hold well below the gap and above the vibrations, and the polarisability is by Clausius and Mossotti's relation.", "Tensors have x along a and y in the plane of a and b, and a Born tensor is that of the atom at its site's listed position, with a row for each direction of the field. An element's sites are numbered in the structure's order.", "The listed frequencies are harmonic, at Γ and transverse, with each degenerate set given once. Stability away from Γ wasn't calculated.", "The remaining notes are on the crystal's structure and ground state.", "In our tests on five chlorides and bromides, the gap in r²SCAN with a U was up to 1.5 eV too narrow.", "r²SCAN+U can choose the wrong magnetic order, or give one to a crystal that really has none."], "caution": "Some of these results are doubtful; see the notes after them.", "values": {"static_permittivity": 10.3, "electronic_permittivity": 2.89, "ionic_permittivity": 7.41, "refractive_index": 1.7, "principal_refractive_indices": [1.699, 1.699, 1.699], "birefringence": 0.0, "reflectance_below_the_gap": 0.067, "electronic_polarisability_Å3_per_formula_unit": 24.9, "static_permittivity_tensor": [[10.3, 0, 0], [0, 10.3, 0], [0, 0, 10.3]], "electronic_permittivity_tensor": [[2.89, 0, 0], [0, 2.89, 0], [0, 0, 2.89]], "born_charges_e": [{"site": "Li", "mean": 1.18, "tensor": [[1.18, 0, 0], [0, 1.18, 0.21], [0, 0.21, 1.18]]}, {"site": "V", "mean": 1.55}, {"site": "Cl1", "mean": -1.17}, {"site": "Cl2", "mean": -1.05, "tensor": [[-1.08, 0, 0], [0, -1.03, 0], [0, 0, -1.03]]}], "infrared_active_frequencies_cm-1": [120, 187, 194, 220, 257, 355], "permittivity_that_each_adds": [0.19, 4.63, 1.81, 0.24, 0.53, 0.0], "other_optical_frequencies_cm-1": [111, 113, 130, 182, 195, 198, 207, 212, 246, 398], "highest_polar_longitudinal_frequency_cm-1": 372}, "structure": {"cell": {"a": 10.26}, "sites": [["Li", "24d", 0, 0.25, 0.25], ["V", "4a", 0, 0, 0], ["Cl", "8c", 0.25, 0.25, 0.25], ["Cl", "24e", 0.2429, 0, 0]], "relaxed_in": "r²SCAN+U (U = 1 eV on V)", "starting_structure": "a measured one from the Crystallography Open Database"}, "ground_state": {"method": "r²SCAN+U", "program": "dft", "energy_above_hull_meV_per_atom": 0, "magnetic_order": "antiferromagnetic"}, "notes_on_the_results": {"notes": ["Those differ slightly, which adds to the error of any difference between the runs, and can by itself fail a check.", "Perturbation theory here doesn't take r²SCAN with spin, so the electronic permittivity is HSE06's, on the same structure. The field's k-mesh was a little too coarse. So HSE06's response is corrected by half of the change that PBEsol+U shows from that mesh to a converged one, since HSE06's electronic permittivity changed by about that share in our tests. Uncorrected, the mean electronic permittivity is 2.86.", "Of the 7.41 that the ions add to the mean permittivity, 4.63 comes from the vibration at 187 cm⁻¹ (kinetic energy 61% Li and 37% Cl) and 1.81 from that at 194 cm⁻¹ (64% Cl and 30% Li). The lowest vibration that adds 0.1 or more is at 120 cm⁻¹ (67% Cl, 23% V and 10% Li), and adds 0.19. The polar vibrations' mean frequency, weighted by what each adds and taken over inverse squares, is 189 cm⁻¹.", "The lowest optical vibration's kinetic energy is 100% Cl, and the highest one's 100% Li.", "The structure's symmetry forbids piezoelectricity.", "For comparison, the crystal was relaxed again and calculated wholly in PBEsol, with a U of 2.4 eV on V. Its volume there is 2.8% smaller. Its gap on the k-mesh is then 3.15 eV. That gives a mean electronic permittivity of 3.15 and a static one of 9.92, with the lowest vibration at 113 cm⁻¹. That relaxation, and any run in PBEsol with phonons or Berry phases, count in this record's times, but not in its values.", "The remaining notes are on the crystal's structure and ground state.", "The spins lie 7.3 Å or more apart and hardly couple, so they would be paramagnetic at all but the lowest temperatures."]}, "run_times": {"this_property": ["r²SCAN+U finite-difference Γ-point phonons with their ground state (30 atoms, 36 k-points, spin-polarised): 1.9 min on 16 vCPUs (AMD EPYC).", "r²SCAN+U single point with Berry-phase polarisation, 15 runs (30 atoms, 48 k-points, spin-polarised): 8 to 46 s each on 16 vCPUs, summing to 5.9 min.", "HSE06 single point (30 atoms, 4 k-points, spin-polarised): 12 s on 16 vCPUs (AMD EPYC).", "HSE06 DFPT permittivity and Born charges with their ground state (30 atoms, 4 k-points, spin-polarised): 5.9 min on 32 vCPUs (Intel Xeon).", "PBEsol+U single point (30 atoms, 36 k-points, spin-polarised): 15 s on 4 vCPUs (AMD EPYC).", "PBEsol+U single point, 2 runs (30 atoms, 72 k-points, spin-polarised): 15 s each on 16 vCPUs.", "PBEsol+U single point with band energies, 4 runs (30 atoms, 72 k-points, spin-polarised): from 8 s (bands at 3 k-points) to 43 s (bands at 29 k-points) on 16 vCPUs, summing to 78 s.", "PBEsol+U DFPT permittivity and Born charges with their ground state (30 atoms, 4 k-points, spin-polarised): 24 s on 16 vCPUs (AMD EPYC).", "PBEsol+U DFPT permittivity and Born charges with their ground state (30 atoms, 36 k-points, further k-points of its own for the field's response, spin-polarised): 44 s on 16 vCPUs (Intel Xeon).", "PBEsol+U relaxation (30 atoms, 36 k-points, spin-polarised, 5 steps): 10 s on 16 vCPUs (AMD EPYC).", "PBEsol+U DFPT Γ-point phonons, permittivity and Born charges with their ground state (30 atoms, 36 k-points, further k-points of its own for the field's response, spin-polarised): 2.6 min on 16 vCPUs (Intel Xeon).", "Together these used 6.9 vCPU-hours."]}}